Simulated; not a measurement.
{"formula": "CsRb2Mo3F12", "space_group": "R-3m", "property": "refractive index and optical absorption", "method": {"name": "r²SCAN+U by independent particles, moved to HSE06's gap, without excitons, local fields, phonons or spin–orbit coupling", "program": "dft", "known_error": "We have no test on magnets, and in our tests on 54 other crystals with direct gaps over 1.2 eV, it missed the refractive index measured below the gap by 3% on average."}, "notes": ["In a magnet one shift for all transitions is crude, and those within an ion's own shell, which colour many such crystals, are missing.", "The onsets share the error of HSE06's gap. In our one test on a magnet of a 4d or 5d metal HSE06's gap was about 2 eV wider than the measured one, and in 44 magnetic insulators of 3d metals it missed by 0.7 eV on average.", "The remaining notes are on the crystal's structure and ground state.", "The gap in r²SCAN+U may be too narrow, but a U on Mo or W can also open a gap in a crystal that is really a metal.", "r²SCAN+U can choose the wrong magnetic order, or give one to a crystal that really has none."], "caution": "The crystal's structure or ground state is in some doubt; see the notes after the results.", "values": {"refractive_index_at_long_wavelengths": 1.53, "electronic_permittivity": 2.34, "refractive_index_at_589_nm": 1.54, "refractive_index_at_589_nm_by_polarisation": {"across c": 1.53, "along c": 1.57}, "birefringence_at_long_wavelengths": 0.039, "birefringence_at_589_nm": 0.039, "abbe_number": 51, "onset_of_direct_absorption_at_1_per_μm_eV": 4.27, "onset_above_band_gap_eV": 0.63, "onset_of_direct_absorption_at_10_per_μm_eV": 7.45, "direct_absorption_at_589_nm_per_μm": 0, "efficiency_of_an_ideal_solar_cell_0.5_μm_thick_by_direct_absorption_percent": 0.0}, "structure": {"cell": {"a": 7.795, "c": 19.344}, "sites": [["Cs", "3a", 0, 0, 0], ["Rb", "6c", 0, 0, 0.3728], ["Mo", "9d", 0.5, 0, 0.5], ["F", "18h", 0.1307, 0.8693, 0.145], ["F", "18h", 0.1351, 0.8649, 0.7312]], "relaxed_in": "r²SCAN+U (U = 2.7 eV on Mo)", "starting_structure": "a calculated one from the Alexandria database"}, "ground_state": {"method": "r²SCAN+U", "program": "dft", "energy_above_hull_meV_per_atom": 28, "magnetic_order": "ferromagnetic", "kind_of_order_is_decided_in_this_method": false}, "notes_on_the_results": {"notes": ["Every transition is moved up by 0.02 eV, which makes the least direct gap 3.85 eV, as in HSE06. The band gap in HSE06 is 3.64 eV, and without a phonon or the flip of a spin nothing is absorbed between the two.", "The transition across r²SCAN+U's least direct gap, at Γ, is forbidden or nearly so: its Kane energy 2|p|²/m is under 0.01 eV. The first transition at that point whose mean Kane energy is 1 eV or more lies 2.89 eV higher.", "Direct absorption that is under 1 per μm, but can still matter in a thick piece, begins at the least direct gap of 3.85 eV.", "Some polarisation reaches 1 per μm at 4.08 eV, and at 6.62 eV all of them do, a spread of 2.54 eV. By axis, it is first reached at 4.08 eV across c and 6.62 eV along c. In between, the strongest absorption falls back to 1.1 per μm, at 4.40 eV.", "Up to 11 eV, the mean ε₂, smoothed by 0.1 eV, has peaks of 0.17 at 4.9 eV, 2.8 at 9.4 eV and 2.5 at 10.4 eV.", "The remaining notes are on the crystal's structure and ground state.", "The magnetic order is undecided, since the lowest states are too close to rank with confidence.", "The gap depends on the order: in r²SCAN+U and on the same k-points, another state, with a net moment of 3.0 μB per formula unit, has a gap that is 0.18 eV narrower."]}, "run_times": {"this_property": ["HSE06 single point with band energies (18 atoms, 16 k-points, bands at 2 k-points, spin-polarised): 54 s on 16 vCPUs (Intel Xeon).", "PBEsol+U single point (18 atoms, 2×2×2 k-mesh, spin-polarised): 14 s on 4 vCPUs (Intel Xeon).", "HSE06 single point (18 atoms, 16 k-points, spin-polarised): 19 s on 16 vCPUs (Intel Xeon).", "r²SCAN+U single point with independent-particle optics (18 atoms, 128 k-points, 163 bands, k·p interpolation between the k-points, spin-polarised): 81 s on 16 vCPUs (Intel Xeon).", "r²SCAN+U single point with independent-particle optics (18 atoms, 128 k-points, 1 k-point for the optics, 51 empty bands, spin-polarised): 45 s on 16 vCPUs (Intel Xeon).", "Together these used 54 vCPU-minutes."]}}